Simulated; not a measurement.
{"material": "MnPt₃ on O-terminated diamond(001)", "family": "contacts to diamond", "design": {"semiconductor": "diamond", "face": "(001)", "contact": "MnPt3", "termination": "O"}, "name": "MnPt₃ on O-terminated diamond(001)", "semiconductor": "diamond", "semiconductor_face": "(001)", "contact": "MnPt3", "contact_structure": "relaxed from COD 1523341", "contact_space_group": "Pm-3m", "spin": "parallel moments", "terminating_element": "O", "segregated_element": null, "method": "Periodic cells of alternating semiconductor and contact, each with two interfaces and its own orientation of the contact, which takes the strain. The learned potential PET-MAD chose each cell's endings and arrangement. Our DFT code then relaxed all but the semiconductor's middle in r²SCAN (PAW, 480 eV). A barrier joins r²SCAN's Fermi level to the bulk's HSE06 band edges through the electrostatic potential in that middle, with spin–orbit coupling in the valence edge. It and the interface energy are means of the cell's two interfaces. The interface energy is against the bulk semiconductor and the strained contact, whose strain energy is the learned potential's, at the chemical potentials given, which are in the middle of any range that is left free, and against the pure element for any added atoms. That with no reservoir has each cell at the potentials that favour it least, of those that the two crystals allow. A relaxation has settled once its forces are under 0.12 eV/Å and the next step promises under 0.03 eV, or once they are under 0.35 eV/Å and two steps have gained under 0.03 eV.", "check_against_measurements": {"summary": "This method failed its comparison with measurements on such contacts. Against published hole barriers of 38 contacts on bare or terminated diamond, it was 0.62 eV off (root mean square), and 0.31 eV too high on average. The difference between two contacts or terminations was 0.66 eV off, which ties with the 0.67 eV of predicting none. Compounds and interface energies are unchecked. That comparison came before terminated faces were made to keep their order, and a rerun of most of those cases was no better. The calculated gap is 5.30 eV, against a measured 5.47 (as quoted by Baumann and Nemanich, Journal of Applied Physics 83, 2072, 1998). So these values are this method's, and aren't known to be a real contact's.", "properties": {}}, "notes": ["with one cell, the barrier is that of the arrangement found, and another search could give a different one", "manganese's chemical potential is against its body-centred cubic crystal with parallel spins, and not the real α-Mn", "every interface is clean and at 0 K; the search lets the outer 3 to 4 Å of each crystal mix, which for a reactive metal can take up most or all of the contact, as that may be only 11 Å thick", "the search is short and can miss the lowest arrangement, and the barriers have no image lowering or band bending", "the k-mesh is shifted to leave out the zone's centre, so states at a band's very edge aren't sampled; a negative barrier means that the Fermi level lies in the band, and its size is rough", "VASP supplied the band edges' small steps from the k-mesh to the true extrema, and the spin–orbit shift", "each face has one terminating atom for each of its outer atoms, and the search favoured arrangements that keep that layer on it under the contact", "the learned potential has no spin; in r²SCAN the moments were set parallel and no other order was tried, though the real crystal may be antiferromagnetic or nonmagnetic"], "electron_barrier_eV": 1.74, "hole_barrier_eV": 3.55, "hse06_band_gap_eV": 5.3, "interface_energy_J_per_m2": 0.78, "interface_energy_with_no_reservoir_J_per_m2": 1.17, "values_are": "means over the cells", "cells_without_a_result": 0, "barrier_standard_error_eV": 0.52, "barrier_standard_error_is": "from the 0.52 eV by which such a contact's cells usually scatter", "chemical_potentials_against_the_elements_eV": {"C": 0.0, "Mn": -1.16, "Pt": -0.39}, "cells": [{"contact_face": "(100)", "contact_strains_percent": [1.8, 1.8], "area_angstrom2": 31.7, "formula": "C100Mn6O10Pt22", "electron_barrier_eV": 1.74, "hole_barrier_eV": 3.55, "interface_energy_J_per_m2": 0.78, "k_mesh": [6, 6, 1], "largest_force_eV_per_angstrom": 0.185, "relaxation_settled": true, "thickest_mixed_layer_angstrom": 0.0, "contact_atoms": 28, "contact_atoms_over_3.6_angstrom_from_the_semiconductors": 28, "structure_from_the_learned_potential": {"lattice_angstrom": [[2.518, 5.035, 0.0], [-5.035, 2.518, 0.0], [-1.097, 1.918, 35.279]], "species": ["Pt", "Pt", "Mn", "Mn", "Pt", "Pt", "Pt", "Pt", "O", "O", "O", "O", "O", "C", "C", "C", "C", "C", "C", "C", "C", "C", "C", "C", "C", "C", "C", "C", "C", "C", "C", "C", "C", "C", "C", "C", "C", "C", "C", "C", "C", "C", "C", "C", "C", "C", "C", "C", "C", "C", "C", "C", "C", "C", "C", "C", "C", "C", "C", "C", "C", "C", "C", "C", "C", "C", "C", "C", "C", "C", "C", "C", "C", "C", "C", "C", "C", "C", "C", "C", "C", "C", "C", "C", "C", "C", "C", "C", "C", "C", "C", "C", "C", "C", "C", "C", "C", "C", "C", "C", "C", "C", "C", "C", "C", "C", "C", "C", "C", "C", "C", "C", "C", "O", "O", "O", "O", "O", "Pt", "Pt", "Pt", "Pt", "Mn", "Mn", "Pt", "Pt", "Pt", "Pt", "Pt", "Pt", "Pt", "Pt", "Mn", "Mn", "Pt", "Pt", "Pt", "Pt"], "cartesian_positions_angstrom": [[-0.048, 2.794, -13.54], [-1.355, 6.594, -13.536], [1.204, 5.317, -13.363], [-2.614, 4.07, -13.363], [-0.697, 4.696, -11.777], [-1.962, 2.187, -11.776], [-3.218, 5.945, -11.73], [-4.486, 3.431, -11.725], [-3.774, 3.771, -8.81], [-1.256, 3.775, -8.802], [1.261, 3.777, -8.807], [-1.254, 6.292, -8.808], [-1.256, 1.257, -8.802], [1.256, 2.514, -7.989], [1.259, 5.034, -7.983], [-1.256, 5.034, -7.985], [-3.777, 2.509, -7.984], [-1.261, 2.514, -7.984], [-2.518, 5.034, -7.121], [0.003, 5.036, -7.12], [-2.52, 2.518, -7.118], [-2.518, 7.551, -7.117], [-0.002, 2.516, -7.12], [-2.519, 6.29, -6.227], [-0.001, 3.777, -6.229], [0.0, 1.26, -6.228], [-2.518, 3.776, -6.228], [-2.517, 1.256, -6.227], [1.26, 3.774, -5.337], [-3.776, 3.779, -5.338], [-1.261, 3.776, -5.339], [-1.259, 6.292, -5.339], [-1.258, 1.257, -5.339], [1.257, 5.035, -4.446], [-3.774, 5.034, -4.444], [-1.26, 2.517, -4.448], [-3.774, 2.517, -4.45], [-1.26, 5.034, -4.447], [0.0, 5.036, -3.561], [-2.518, 2.518, -3.561], [-2.518, 5.036, -3.561], [0.0, 0.0, -3.561], [0.0, 2.518, -3.561], [0.0, 6.294, -2.67], [-2.518, 3.777, -2.67], [-2.518, 6.294, -2.67], [0.0, 1.259, -2.67], [0.0, 3.777, -2.67], [1.259, 3.777, -1.78], [-1.259, 1.259, -1.78], [-1.259, 3.777, -1.78], [-1.259, 6.294, -1.78], [-3.777, 3.777, -1.78], [1.259, 5.036, -0.89], [-1.259, 2.518, -0.89], [-1.259, 5.036, -0.89], [-3.777, 2.518, -0.89], [1.259, 2.518, -0.89], [-2.518, 5.036, 0.0], [0.0, 0.0, 0.0], [0.0, 2.518, 0.0], [0.0, 5.036, 0.0], [-2.518, 2.518, 0.0], [-2.518, 6.294, 0.89], [0.0, 1.259, 0.89], [0.0, 3.777, 0.89], [-2.518, 1.259, 0.89], [-2.518, 3.777, 0.89], [-1.259, 3.777, 1.78], [-1.259, 6.294, 1.78], [-3.777, 3.777, 1.78], [1.259, 3.777, 1.78], [-1.259, 1.259, 1.78], [-1.259, 5.036, 2.67], [-3.777, 2.518, 2.67], [1.259, 2.518, 2.67], [1.259, 5.036, 2.67], [-1.259, 2.518, 2.67], [0.0, 2.518, 3.561], [0.0, 5.036, 3.561], [-2.518, 2.518, 3.561], [-2.518, 5.036, 3.561], [0.0, 0.0, 3.561], [-0.004, 3.777, 4.447], [0.0, 1.258, 4.451], [-2.518, 3.777, 4.449], [-2.52, 6.295, 4.448], [-0.003, 6.294, 4.449], [-1.261, 1.258, 5.336], [-3.777, 3.777, 5.34], [-1.262, 6.296, 5.339], [-1.259, 3.777, 5.337], [1.256, 3.776, 5.336], [1.254, 5.035, 6.224], [-1.263, 2.517, 6.226], [-3.78, 2.518, 6.226], [1.256, 2.519, 6.226], [-1.261, 5.036, 6.225], [-0.005, 0.001, 7.116], [-2.523, 2.515, 7.117], [-2.52, 5.036, 7.115], [-0.002, 5.037, 7.117], [-0.003, 2.52, 7.116], [-2.518, 1.26, 8.009], [-0.0, 1.261, 8.004], [-2.524, 6.295, 8.007], [-2.521, 3.777, 8.003], [-0.004, 3.779, 8.006], [-1.256, 1.263, 8.873], [1.254, 3.777, 8.869], [-3.78, 3.778, 8.872], [-1.262, 3.78, 8.868], [-1.262, 6.291, 8.867], [1.247, 2.523, 9.696], [-1.262, 5.035, 9.693], [-3.783, 2.514, 9.693], [-1.268, 2.522, 9.7], [1.252, 5.039, 9.696], [0.712, 5.367, 12.61], [-0.537, 2.841, 12.612], [-1.81, 6.611, 12.669], [-3.061, 4.09, 12.668], [-2.414, 2.196, 14.252], [1.314, 3.473, 14.252], [-1.144, 4.713, 14.422], [0.058, 0.958, 14.425], [0.716, 5.353, 16.265], [-3.061, 4.096, 16.23], [-1.802, 6.612, 16.233], [-0.545, 2.836, 16.262], [0.102, 0.942, 18.083], [-1.19, 4.732, 18.083], [1.351, 3.453, 18.082], [-2.44, 2.204, 18.081], [0.717, 5.356, 19.904], [-3.06, 4.095, 19.934], [-1.805, 6.613, 19.934], [-0.544, 2.836, 19.905]]}, "structure_relaxed_in_r2scan": {"lattice_angstrom": [[2.518, 5.035, 0.0], [-5.035, 2.518, 0.0], [-1.102, 1.919, 35.905]], "species": ["Pt", "Pt", "Mn", "Mn", "Pt", "Pt", "Pt", "Pt", "O", "O", "O", "O", "O", "C", "C", "C", "C", "C", "C", "C", "C", "C", "C", "C", "C", "C", "C", "C", "C", "C", "C", "C", "C", "C", "C", "C", "C", "C", "C", "C", "C", "C", "C", "C", "C", "C", "C", "C", "C", "C", "C", "C", "C", "C", "C", "C", "C", "C", "C", "C", "C", "C", "C", "C", "C", "C", "C", "C", "C", "C", "C", "C", "C", "C", "C", "C", "C", "C", "C", "C", "C", "C", "C", "C", "C", "C", "C", "C", "C", "C", "C", "C", "C", "C", "C", "C", "C", "C", "C", "C", "C", "C", "C", "C", "C", "C", "C", "C", "C", "C", "C", "C", "C", "O", "O", "O", "O", "O", "Pt", "Pt", "Pt", "Pt", "Mn", "Mn", "Pt", "Pt", "Pt", "Pt", "Pt", "Pt", "Pt", "Pt", "Mn", "Mn", "Pt", "Pt", "Pt", "Pt"], "cartesian_positions_angstrom": [[-0.077, 2.803, -13.793], [-1.328, 6.572, -13.796], [1.186, 5.318, -13.782], [-2.589, 4.058, -13.782], [-0.703, 4.689, -12.007], [-1.962, 2.169, -12.009], [-3.218, 5.947, -12.006], [-4.479, 3.426, -12.007], [-3.773, 3.772, -8.805], [-1.26, 3.779, -8.802], [1.263, 3.777, -8.795], [-1.263, 6.295, -8.798], [-1.256, 1.265, -8.8], [1.26, 2.514, -7.995], [1.257, 5.041, -7.992], [-1.26, 5.036, -7.992], [-3.777, 2.517, -7.991], [-1.257, 2.521, -7.992], [-2.518, 5.037, -7.121], [-0.001, 5.035, -7.121], [-2.517, 2.518, -7.123], [-2.519, 7.553, -7.122], [0.003, 2.518, -7.123], [-2.516, 6.295, -6.228], [-0.001, 3.775, -6.229], [-0.001, 1.259, -6.23], [-2.519, 3.777, -6.23], [-2.517, 1.259, -6.23], [1.259, 3.776, -5.342], [-3.777, 3.777, -5.34], [-1.261, 3.777, -5.341], [-1.257, 6.294, -5.339], [-1.259, 1.258, -5.339], [1.259, 5.034, -4.451], [-3.777, 5.036, -4.45], [-1.259, 2.518, -4.45], [-3.777, 2.518, -4.45], [-1.259, 5.035, -4.45], [0.0, 5.036, -3.561], [-2.518, 2.518, -3.561], [-2.518, 5.036, -3.561], [0.0, 0.0, -3.561], [0.0, 2.518, -3.561], [0.0, 6.294, -2.67], [-2.518, 3.777, -2.67], [-2.518, 6.294, -2.67], [0.0, 1.259, -2.67], [0.0, 3.777, -2.67], [1.259, 3.777, -1.78], [-1.259, 1.259, -1.78], [-1.259, 3.777, -1.78], [-1.259, 6.294, -1.78], [-3.777, 3.777, -1.78], [1.259, 5.036, -0.89], [-1.259, 2.518, -0.89], [-1.259, 5.036, -0.89], [-3.777, 2.518, -0.89], [1.259, 2.518, -0.89], [-2.518, 5.036, 0.0], [0.0, 0.0, 0.0], [0.0, 2.518, 0.0], [0.0, 5.036, 0.0], [-2.518, 2.518, 0.0], [-2.518, 6.294, 0.89], [0.0, 1.259, 0.89], [0.0, 3.777, 0.89], [-2.518, 1.259, 0.89], [-2.518, 3.777, 0.89], [-1.259, 3.777, 1.78], [-1.259, 6.294, 1.78], [-3.777, 3.777, 1.78], [1.259, 3.777, 1.78], [-1.259, 1.259, 1.78], [-1.259, 5.036, 2.67], [-3.777, 2.518, 2.67], [1.259, 2.518, 2.67], [1.259, 5.036, 2.67], [-1.259, 2.518, 2.67], [0.0, 2.518, 3.561], [0.0, 5.036, 3.561], [-2.518, 2.518, 3.561], [-2.518, 5.036, 3.561], [0.0, 0.0, 3.561], [-0.002, 3.777, 4.451], [0.001, 1.259, 4.451], [-2.517, 3.777, 4.45], [-2.515, 6.294, 4.451], [0.0, 6.294, 4.451], [-1.258, 1.258, 5.34], [-3.776, 3.776, 5.34], [-1.257, 6.294, 5.342], [-1.26, 3.776, 5.342], [1.259, 3.776, 5.338], [1.259, 5.034, 6.228], [-1.258, 2.516, 6.23], [-3.777, 2.518, 6.23], [1.26, 2.518, 6.229], [-1.258, 5.035, 6.231], [-0.001, -0.001, 7.119], [-2.518, 2.519, 7.119], [-2.518, 5.032, 7.119], [0.002, 5.036, 7.12], [0.002, 2.52, 7.119], [-2.516, 1.261, 8.011], [0.002, 1.259, 8.009], [-2.519, 6.293, 8.01], [-2.518, 3.775, 8.014], [-0.001, 3.778, 8.012], [-1.257, 1.258, 8.881], [1.258, 3.776, 8.882], [-3.778, 3.778, 8.883], [-1.259, 3.782, 8.885], [-1.259, 6.294, 8.88], [1.255, 2.518, 9.691], [-1.258, 5.04, 9.693], [-3.777, 2.516, 9.688], [-1.261, 2.519, 9.687], [1.256, 5.037, 9.692], [0.711, 5.348, 12.812], [-0.55, 2.832, 12.812], [-1.807, 6.604, 12.815], [-3.064, 4.09, 12.817], [-2.434, 2.202, 14.585], [1.344, 3.458, 14.585], [-1.18, 4.723, 14.6], [0.088, 0.94, 14.597], [0.714, 5.35, 16.467], [-3.063, 4.089, 16.47], [-1.805, 6.608, 16.47], [-0.544, 2.832, 16.467], [0.082, 0.943, 18.351], [-1.173, 4.718, 18.352], [1.343, 3.462, 18.352], [-2.433, 2.203, 18.352], [0.714, 5.347, 20.237], [-3.064, 4.091, 20.234], [-1.803, 6.607, 20.233], [-0.547, 2.83, 20.237]]}}], "notes_on_the_results": {"notes": ["the search could add or remove atoms at the chemical potentials given, as if from a reservoir, and the interface energy includes what that gained; had the two crystals been their only source, with pure elements left over, the same cells would give 1.17 J/m², or less if those elements reacted in turn"]}, "run_times": ["structure search with the learned potential PET-MAD (138 atoms): 1,033 s on 16 vCPUs (Intel Xeon).", "r²SCAN relaxation in our DFT code (138 atoms): 452 s on 16 vCPUs (Intel Xeon).", "r²SCAN single point in our DFT code (138 atoms): 3,523 s on 16 vCPUs (Intel Xeon)."]}